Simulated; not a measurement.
{"formula": "SrMgF4", "space_group": "P2_1", "property": "the gap in a hybrid made for molecules, with unscreened exchange at long range", "method": {"name": "a long-range corrected hybrid, starting from the crystal as relaxed in r²SCAN", "program": "dft", "settings": {"hybrid": "CAM-B3LYP"}, "run_in": "CAM-B3LYP", "as_run": ["The DFT code calculated the crystal as relaxed in r²SCAN, with no atom moved, in CAM-B3LYP, which has 19% exact exchange at short range and 65% at long range, with parameters fitted to molecules."], "in_general": "CAM-B3LYP (Yanai et al., 2004) and LC-ωPBE (Vydrov and Scuseria, 2006) lack a crystal's screening. Spin–orbit coupling and zero-point motion are left out. Allowing for those, in our tests CAM-B3LYP's gaps were 1 to 3 eV too wide in semiconductors and main-group oxides, and LC-ωPBE's 4 to 5, reaching 5 and 7 with partly filled d shells. CAM-B3LYP was within about 1 eV in alkali halides and alkaline-earth fluorides. The DFT code gives the levels and the moments. Our own scripts find the band edges, taking levels between the k-mesh's points from a like hybrid of shorter range."}, "notes": ["The DFT code calculated the crystal as relaxed in r²SCAN, with no atom moved, in CAM-B3LYP, which has 19% exact exchange at short range and 65% at long range, with parameters fitted to molecules."], "values": {"band_gap_by_CAM-B3LYP_in_eV": 12.31}, "structure": {"cell": {"a": 7.473, "b": 16.888, "c": 7.801, "beta": 105}, "sites": [["Sr", "2a", 0.1576, 0, 0.1632], ["Sr", "2a", 0.1521, 0.67, 0.6604], ["Sr", "2a", 0.1681, 0.3349, 0.6652], ["Sr", "2a", 0.1821, 0.6799, 0.1679], ["Sr", "2a", 0.2151, 0.0187, 0.683], ["Sr", "2a", 0.2318, 0.3542, 0.1828], ["Mg", "2a", 0.3263, 0.8596, 0.4563], ["Mg", "2a", 0.3262, 0.8571, 0.9559], ["Mg", "2a", 0.3319, 0.1936, 0.9598], ["Mg", "2a", 0.3387, 0.1927, 0.4557], ["Mg", "2a", 0.3383, 0.5245, 0.4621], ["Mg", "2a", 0.3428, 0.5251, 0.9584], ["F", "2a", 0.0892, 0.9198, 0.8712], ["F", "2a", 0.0958, 0.5839, 0.3864], ["F", "2a", 0.0984, 0.9248, 0.4287], ["F", "2a", 0.1006, 0.2591, 0.9276], ["F", "2a", 0.113, 0.2598, 0.3744], ["F", "2a", 0.1118, 0.5888, 0.9134], ["F", "2a", 0.16, 0.7656, 0.4276], ["F", "2a", 0.171, 0.1002, 0.4007], ["F", "2a", 0.172, 0.4334, 0.9029], ["F", "2a", 0.177, 0.0989, 0.9388], ["F", "2a", 0.2124, 0.4256, 0.446], ["F", "2a", 0.2091, 0.756, 0.9098], ["F", "2a", 0.275, 0.1906, 0.6921], ["F", "2a", 0.2763, 0.859, 0.1942], ["F", "2a", 0.3372, 0.5467, 0.7099], ["F", "2a", 0.3495, 0.507, 0.2118], ["F", "2a", 0.3821, 0.8705, 0.7192], ["F", "2a", 0.3841, 0.2072, 0.2193], ["F", "2a", 0.4206, 0.9723, 0.4557], ["F", "2a", 0.4237, 0.9681, 0.0051], ["F", "2a", 0.4312, 0.3054, 0.9497], ["F", "2a", 0.4344, 0.634, 0.4464], ["F", "2a", 0.4515, 0.2982, 0.5249], ["F", "2a", 0.4521, 0.63, 0.0381]], "relaxed_in": "r²SCAN", "starting_structure": "a measured one from the Crystallography Open Database"}, "notes_on_the_results": {"notes": ["Band gap (CAM-B3LYP): 12.31 eV, direct, at Γ. r²SCAN's own gap is 7.72 eV, and direct."]}, "run_times": {"this_calculation": ["CAM-B3LYP single point (72 atoms, 6 k-points): 7.0 min on 32 vCPUs (Intel Xeon).", "The DFT code, double-range-separated hybrid single point with band energies (72 atoms, 6 k-points, bands at 6 k-points): 11 min on 32 vCPUs (Intel Xeon).", "Together these used 9.8 vCPU-hours."]}}